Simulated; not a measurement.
{"formula": "Y6FeBi2", "space_group": "P-62m", "property": "relaxed structure and formation energy", "method": {"name": "r²SCAN+rVV10", "program": "our DFT code", "known_error": "On compounds with a large volume per atom in our tests, it missed measured formation enthalpies by 0.06 eV per atom and volumes by 1.7% on average. Its competing phases and elements may have used any of our builds. Put on one zero, their energies agreed within 0.13 meV per atom in nine of ten, but about one magnetic run in fifty ended in another state."}, "notes": ["A learned potential took the relaxation's first steps, and DFT finished it. No distortion of lower symmetry was looked for, except any that an order of spins or orbitals brings, so the crystal may be unstable against one.", "The values with spin–orbit coupling rest on a further run, with no atom moved and the spins started along c. All the others leave it out. In our tests on six compounds, our DFT code and VASP differed by 0.01 eV per atom on average in the coupling's effect on the formation energy.", "The hull is built from a list of measured and predicted phases of these elements, in the same method. Most of those were relaxed by a learned potential and then loosely by DFT, which in a few left the potential's cell as it was.", "In our tests the cohesive energies of 22 transition metals missed by 0.4 eV per atom on average, and a compound carries its elements' errors in proportion.", "Without spin–orbit coupling, which lowers free atoms of Tl, Pb, Bi and Po, the cohesive energy is too high.", "The states at the Fermi level are averaged over about 0.1 eV.", "A label such as Y1 counts that element's sites, in the structure's order.", "Our list of phases has no other structure of this formula, so none was compared.", "The relaxed crystal is itself among the listed phases, one from the Materials Project.", "r²SCAN puts the magnetic metals Cr, Fe and Co too low in energy beside many of their compounds, so one that has been made can seem unstable, most of all where that element is among its competing phases. In our tests, the formation energies of CoSb, Co₂P, Zr₂Co, HfCo₂, FeGe, FeSi and Cr₃Si lay about 0.1 to 0.2 eV per atom above measured ones, but those of Pt's alloys with Cr or Fe (CrPt₃, FePt, FePt₃ and Fe₃Pt) lay about as far below.", "r²SCAN+rVV10 can give a metal moments that are too large, or that the real one lacks, and can choose the wrong order."], "caution": "Some of these results are doubtful; see the notes after them.", "structure": {"cell": {"a": 8.318, "c": 4.22}, "sites": [["Y", "3f", 0.4011, 0, 0], ["Y", "3g", 0.7647, 0, 0.5], ["Fe", "1a", 0, 0, 0], ["Bi", "2d", "1/3", "2/3", 0.5]], "relaxed_in": "r²SCAN+rVV10", "before_relaxation": {"source": "a calculated one from the Materials Project", "space_group": "P-62m", "cell": {"a": 8.368, "c": 4.22}, "sites": [["Y", "3f", 0.3959, 0, 0], ["Y", "3g", 0.7672, 0, 0.5], ["Fe", "1a", 0, 0, 0], ["Bi", "2d", "1/3", "2/3", 0.5]]}}, "values": {"formation_energy_eV_per_atom": -0.518, "energy_above_hull_meV_per_atom": 15, "cohesive_energy_eV_per_atom": 4.53, "band_gap_eV": 0.0, "states_at_fermi_level_per_eV_per_atom": 0.63, "unenhanced_sommerfeld_coefficient_mJ_per_K2_per_mol_of_atoms": 1.48, "density_g_per_cm3": 6.61, "volume_Å3_per_atom": 28.1, "magnetic_order": "ferrimagnetic", "kind_of_order_is_decided_in_this_method": true, "net_moment_μB_per_formula_unit": 0.46, "formation_energy_with_spin_orbit_eV_per_atom": -0.501, "band_gap_with_spin_orbit_eV": 0.0, "states_at_fermi_level_with_spin_orbit_per_eV_per_atom": 0.61, "dimensions_of_bonding": 3, "is_polar": false, "nearest_neighbours_Å": {"Y–Fe": 2.88, "Y–Bi": 3.26}, "neighbours": {"Y1": "4 Bi at 3.30 Å, 1 Fe at 3.34 Å and 6 Y (4 at 3.59 and 2 at 3.69 Å)", "Y2": "2 Fe at 2.88 Å (94° apart), 2 Bi at 3.26 Å and 8 Y (2 at 3.39, 4 at 3.59 and 2 at 3.69 Å)", "Fe": "9 Y (6 at 2.88 and 3 at 3.34 Å)", "Bi": "9 Y (3 at 3.26 and 6 at 3.30 Å)"}, "lowest_mixture_of_other_formulas": [{"formula": "Y5Bi3", "space_group": "Pnma", "share_of_atoms": 0.57, "formation_energy_eV_per_atom": -0.889, "structure_is_from": "the Materials Project"}, {"formula": "Y", "share_of_atoms": 0.259}, {"formula": "Y6Fe13Bi", "space_group": "I4/mcm", "share_of_atoms": 0.171, "formation_energy_eV_per_atom": -0.156, "structure_is_by_analogy": true}], "energy_above_that_mixture_meV_per_atom": 15}, "notes_on_the_results": {"notes": ["The formation energy is relative to hcp Y (ferromagnetic in r²SCAN+rVV10, unlike the real metal; the moments lower that metal by about 40 meV per Y atom), ferromagnetic bcc Fe and rhombohedral Bi.", "A distortion to a lower symmetry shifts atoms by up to 0.06 Å, which is averaged out in the structure that is given."]}, "run_times": {"relaxation_and_ground_state": ["Our DFT code, r²SCAN+rVV10 single point, 3 runs (9 atoms): from 13 s (250 k-points, light settings) to 30 s (250 k-points, spin-polarised, light settings) on 4 vCPUs (AMD EPYC), summing to 69 s.", "Our DFT code, r²SCAN+rVV10 single point, 13 runs (spin-polarised): from 18 s (9 atoms, 360 k-points, light settings) to 3.4 min (36 atoms, 144 k-points) on 16 vCPUs (AMD EPYC), summing to 17 min.", "Our DFT code, r²SCAN+rVV10 relaxation, 4 runs (spin-polarised): from 28 s (9 atoms, 225 k-points, 5 steps) to 5.1 min (36 atoms, 42 k-points, 10 steps) on 16 vCPUs (AMD EPYC), summing to 12 min.", "Our DFT code, r²SCAN+rVV10 single point with band energies (18 atoms, 180 k-points, bands at 110 k-points, spin-polarised): 2.4 min on 16 vCPUs (AMD EPYC).", "Our DFT code, r²SCAN+rVV10 single point with density of states (18 atoms, 42 k-points, 336-point k-mesh for the density of states, spin-polarised): 69 s on 16 vCPUs (AMD EPYC).", "Our DFT code, r²SCAN+rVV10+SOC single point with density of states (18 atoms, 42 k-points, 336-point k-mesh for the density of states): 3.4 min on 16 vCPUs (AMD EPYC).", "Together these used 9.6 vCPU-hours."]}}